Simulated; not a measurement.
{"material": "amorphous C₄₆Si₂₄H₁₉N₁₁ at 2.777 g/cm³", "family": "covalent amorphous films", "design": {"base": "C", "second": "Si", "second_percent": 24, "third": "H", "third_percent": 19, "fourth": "N", "fourth_percent": 11, "packing": 103}, "nominal_atomic_percent": {"C": 46.0, "H": 19.0, "N": 11.0, "Si": 24.0}, "method": "One cell of this glass, which learned potentials quenched from the melt and DFT then relaxed. One cell's values scatter about the glass's. Springs hindered gas molecules from forming while it was hot, and where there is Si they also hinder any O from bonding to C or H. The density is an input. So fast a quench leaves far more dangling bonds than a real film has, and the composition may really crystallise or unmix. VASP then calculated the cells in r²SCAN+rVV10 at one k-point, without spin. A cell counts as relaxed if no force is over 0.15 eV/Å. A learned potential proposes how the ions follow a strain or a field, and directions in which it slides are pinned. That can leave one cell's modulus a fifth too high. The moduli are Voigt's averages, an upper bound. Neighbours are counted within 0.4 Å of the sum of their covalent radii but not across four-membered rings, and their means are over the atoms other than hydrogen. The mean bond length averages each kind of bond's median, and leaves out bonds to hydrogen. The formation energy is from the elements' crystals and molecules, whose runs had their own cutoff and k-meshes, with no correction. The electrons' responses are plain r²SCAN's. The spectrum is of independent electrons on a finer mesh, with the empty bands raised by HSE06's shift. The index is at 633 nm, from ε∞ in a finite field, with that spectrum's dispersion. A defect's absorption can pull a cell's index below √ε∞.", "check_against_measurements": {"summary": "Against measurements on deposited films, at their measured densities, this method's mean error, and its root-mean-square error in a change, were: Young's modulus 15% high and 31% (9 cases, and 4 with no value); index 31% high and 76% (10 cases, and 7 with no value); dielectric constant κ 4% low and 23% (13 cases, and 1 with no value). Over amorphous materials of all sorts, they were 1% high and 2% for 50 bond lengths, and 1% high and 13% for 53 coordination numbers. The index did no better than predicting no change. No formation energy or thermal conductivity was compared.", "properties": {"Young's modulus": {"bar": "missed, with an error in a change of 31%, against a bar of 22% and 143% for predicting no change", "least_change_taken_as_resolved": "37%"}, "dielectric constant κ": {"bar": "missed, with an error in a change of 23%, against a bar of 15% and 40% for predicting no change", "least_change_taken_as_resolved": "27%"}, "mean bond length": {"bar": "missed, with an error in a change of 2.7% among films, against a bar of 2% and 22% for predicting no change", "least_change_taken_as_resolved": "4%"}, "mean coordination number": {"bar": "missed, with an error in a change of 13% (15% among films), against a bar of 10% and 69% for predicting no change", "least_change_taken_as_resolved": "17%"}}, "failed": {"refractive index": "an error in a change of 76%, against a bar of 3.5% and 18% for predicting no change"}}, "atoms_in_the_cell": {"C": 53, "H": 22, "N": 12, "Si": 28}, "density_g_per_cm3": 2.777, "youngs_modulus_gpa": 255.029, "mean_coordination": 3.677, "mean_bond_length_angstrom": 1.729, "formation_energy_ev_per_atom": 0.056, "pressure_gpa": 11.344, "bulk_modulus_gpa": 187.558, "shear_modulus_gpa": 100.139, "electronic_dielectric_constant": 6.94, "hse06_gap_between_levels_at_gamma_ev": 1.021, "failures": [], "structure_from_the_learned_potential": {"cubic_cell_side_angstrom": 9.881, "positions_angstrom": {"C": [[4.989, 9.207, 2.019], [7.582, 5.306, 1.464], [8.161, 2.984, 2.253], [8.8, 4.915, 7.584], [6.158, 5.968, 6.522], [1.182, 6.09, 6.84], [7.1, 9.375, 4.219], [5.641, 1.655, 3.381], [5.712, 0.34, 1.126], [6.148, 7.448, 0.054], [0.794, 1.439, 2.193], [7.031, 3.797, 5.168], [7.133, 0.377, 8.322], [0.413, 1.874, 7.656], [7.306, 7.484, 2.704], [6.302, 1.398, 2.024], [7.225, 2.205, 1.467], [8.804, 2.342, 3.401], [6.843, 1.175, 6.063], [8.38, 9.337, 6.262], [0.365, 2.196, 1.021], [6.056, 0.557, 7.242], [8.114, 6.512, 2.202], [9.537, 4.964, 5.138], [8.539, 4.238, 1.84], [3.897, 5.466, 9.874], [8.32, 9.628, 7.647], [0.114, 4.543, 1.853], [9.32, 1.553, 0.28], [8.55, 9.056, 0.67], [7.79, 8.275, 3.736], [2.645, 5.197, 0.855], [8.991, 7.91, 4.362], [4.09, 7.837, 7.833], [0.222, 2.429, 6.211], [0.145, 4.984, 6.599], [8.376, 6.251, 8.272], [9.008, 8.091, 5.82], [6.006, 6.097, 5.032], [9.806, 1.388, 3.257], [1.639, 6.338, 0.805], [9.612, 0.115, 0.213], [9.486, 6.713, 2.355], [1.99, 3.92, 0.471], [0.818, 3.565, 0.984], [4.783, 6.246, 2.586], [0.295, 5.942, 1.314], [6.69, 4.954, 4.25], [4.108, 4.832, 8.5], [0.918, 3.711, 6.3], [7.537, 0.102, 5.374], [0.074, 7.377, 3.473], [4.546, 8.743, 5.037]], "H": [[1.552, 6.004, 7.871], [0.799, 1.789, 5.552], [3.32, 4.142, 8.211], [1.547, 6.72, 9.665], [9.075, 4.245, 8.407], [0.536, 4.443, 2.862], [7.623, 1.755, 6.576], [9.221, 6.805, 8.69], [1.455, 2.085, 7.918], [0.643, 9.786, 0.769], [0.214, 0.816, 4.134], [4.749, 5.123, 0.595], [2.549, 3.224, 9.755], [6.587, 6.98, 4.709], [9.734, 2.542, 8.289], [9.528, 5.946, 0.439], [8.811, 5.753, 4.991], [0.484, 5.188, 4.472], [8.488, 9.172, 1.748], [7.627, 5.396, 3.914], [1.98, 7.19, 1.384], [8.89, 8.038, 0.504]], "N": [[4.609, 2.282, 8.898], [1.74, 8.646, 5.307], [2.363, 8.981, 2.569], [3.107, 9.861, 9.751], [3.457, 3.791, 3.552], [2.723, 1.225, 4.362], [3.164, 0.546, 7.037], [1.197, 8.754, 7.95], [2.13, 3.891, 5.814], [4.515, 2.589, 5.916], [2.739, 6.39, 4.131], [3.498, 1.858, 1.669]], "Si": [[4.539, 6.963, 4.302], [1.76, 7.905, 3.773], [6.008, 4.788, 2.481], [7.023, 4.382, 6.93], [3.156, 2.804, 4.914], [4.419, 6.08, 7.168], [3.416, 8.718, 1.195], [7.049, 5.829, 9.592], [0.054, 0.109, 8.301], [3.253, 5.282, 2.716], [7.614, 2.09, 9.5], [5.745, 7.569, 1.845], [0.801, 7.866, 6.544], [4.53, 1.579, 7.336], [3.016, 9.764, 5.445], [2.641, 5.612, 5.798], [5.485, 8.687, 6.787], [8.769, 3.235, 4.965], [7.406, 7.317, 7.027], [2.854, 9.167, 8.185], [5.394, 9.734, 3.707], [4.582, 2.9, 2.536], [6.002, 2.363, 5.021], [2.414, 0.913, 2.67], [5.754, 3.787, 8.743], [4.358, 7.24, 9.574], [4.238, 1.212, 0.279], [6.854, 9.216, 9.847]]}}, "structure_relaxed_by_dft": {"cubic_cell_side_angstrom": 9.881, "positions_angstrom": {"C": [[4.971, 9.2, 2.033], [7.56, 5.317, 1.457], [8.125, 2.979, 2.245], [8.825, 4.917, 7.607], [6.157, 5.963, 6.559], [1.2, 6.083, 6.863], [7.108, 9.395, 4.252], [5.643, 1.665, 3.395], [5.714, 0.309, 1.143], [6.139, 7.441, 0.044], [0.828, 1.45, 2.153], [7.063, 3.826, 5.182], [7.092, 0.349, 8.35], [0.314, 1.84, 7.592], [7.305, 7.51, 2.705], [6.31, 1.369, 2.037], [7.2, 2.18, 1.457], [8.768, 2.296, 3.369], [6.882, 1.191, 6.102], [8.393, 9.304, 6.277], [0.388, 2.217, 0.98], [6.05, 0.557, 7.248], [8.08, 6.511, 2.194], [9.553, 4.977, 5.15], [8.526, 4.226, 1.852], [3.902, 5.474, 0.014], [8.24, 9.431, 7.69], [0.116, 4.537, 1.847], [9.312, 1.605, 0.26], [8.585, 9.06, 0.669], [7.796, 8.294, 3.744], [2.628, 5.219, 0.85], [8.986, 7.9, 4.356], [4.075, 7.815, 7.824], [0.205, 2.42, 6.164], [0.162, 4.98, 6.614], [8.418, 6.265, 8.27], [9.019, 8.066, 5.806], [6.015, 6.121, 5.065], [9.836, 1.41, 3.21], [1.619, 6.358, 0.81], [9.596, 0.161, 0.178], [9.453, 6.712, 2.328], [1.997, 3.951, 0.446], [0.824, 3.582, 0.959], [4.784, 6.263, 2.614], [0.27, 5.94, 1.292], [6.711, 4.993, 4.285], [4.134, 4.808, 8.531], [0.909, 3.707, 6.286], [7.563, 0.112, 5.401], [0.052, 7.359, 3.453], [4.541, 8.74, 5.047]], "H": [[1.576, 6.013, 7.894], [0.78, 1.788, 5.487], [3.333, 4.13, 8.235], [1.534, 6.782, 9.68], [9.118, 4.247, 8.428], [0.599, 4.463, 2.841], [7.639, 1.778, 6.64], [9.26, 6.82, 8.701], [1.345, 2.033, 7.938], [0.673, 9.843, 0.662], [0.237, 0.81, 4.078], [4.737, 5.127, 0.634], [2.576, 3.247, 9.749], [6.564, 7.032, 4.754], [9.609, 2.48, 8.242], [9.514, 5.928, 0.411], [8.771, 5.722, 5.065], [0.474, 5.271, 4.482], [8.572, 9.158, 1.756], [7.649, 5.438, 3.934], [1.939, 7.196, 1.426], [8.932, 8.053, 0.438]], "N": [[4.639, 2.267, 8.902], [1.729, 8.643, 5.301], [2.366, 8.965, 2.581], [3.124, 9.842, 9.74], [3.495, 3.802, 3.554], [2.745, 1.221, 4.355], [3.158, 0.545, 7.028], [1.182, 8.754, 7.955], [2.117, 3.88, 5.779], [4.53, 2.591, 5.914], [2.714, 6.377, 4.139], [3.526, 1.863, 1.661]], "Si": [[4.525, 6.955, 4.336], [1.738, 7.9, 3.767], [6.032, 4.813, 2.518], [7.041, 4.398, 6.943], [3.178, 2.797, 4.902], [4.44, 6.041, 7.193], [3.404, 8.718, 1.205], [7.056, 5.816, 9.569], [9.863, 0.076, 8.254], [3.248, 5.298, 2.723], [7.577, 2.091, 9.489], [5.739, 7.572, 1.837], [0.809, 7.858, 6.55], [4.531, 1.581, 7.333], [3.012, 9.762, 5.436], [2.64, 5.606, 5.811], [5.469, 8.687, 6.772], [8.78, 3.229, 4.894], [7.43, 7.381, 7.065], [2.84, 9.165, 8.176], [5.384, 9.746, 3.721], [4.604, 2.892, 2.526], [6.046, 2.377, 5.031], [2.418, 0.929, 2.659], [5.82, 3.754, 8.745], [4.345, 7.245, 9.579], [4.266, 1.195, 0.279], [6.86, 9.209, 9.876]]}}, "run_times": ["melt and quenches on learned NEPs in LAMMPS, and an anneal on PET-MAD-S 1.6, 6 runs (113 to 115 atoms): 5,110 to 6,494 s each on 4 vCPUs (AMD EPYC).", "r²SCAN+rVV10 relaxation in VASP, 6 runs (113 to 115 atoms): 388 to 575 s each on 16 vCPUs (AMD EPYC, Intel Xeon).", "r²SCAN response to a field in VASP, with no result: 34 s on 16 vCPUs (Intel Xeon).", "r²SCAN+rVV10 elastic constants in VASP, 6 runs (113 to 115 atoms): 548 to 1,238 s each on 16 vCPUs (AMD EPYC, Intel Xeon).", "HSE06 levels in VASP, 4 runs (113 to 115 atoms): 69 to 117 s each on 16 vCPUs (AMD EPYC).", "r²SCAN optical spectrum in VASP, 4 runs (113 to 115 atoms): 324 to 503 s each on 16 vCPUs (AMD EPYC, Intel Xeon).", "r²SCAN response to a field in VASP, 3 runs (113 to 115 atoms): 744 to 1,915 s each on 16 vCPUs (AMD EPYC, Intel Xeon).", "r²SCAN+rVV10 force constants in VASP, 3 runs (113 to 115 atoms): 326 to 671 s each on 16 vCPUs (AMD EPYC, Intel Xeon)."]}